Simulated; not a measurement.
{"formula": "Au2RuBr6", "space_group": "C2/c", "property": "relaxed structure and formation energy", "method": {"name": "r²SCAN+rVV10", "program": "our DFT code", "known_error": "On crystals of molecules or chains in our tests, it missed measured formation enthalpies by 0.07 eV per atom and volumes by 3% on average. Its competing phases and elements may have used any of our builds. Put on one zero, their energies agreed within 0.13 meV per atom in nine of ten, but about one magnetic run in fifty ended in another state."}, "notes": ["The values with spin–orbit coupling rest on a further run, with no atom moved and the spins started along c. All the others leave it out. In our tests on six compounds, our DFT code and VASP differed by 0.01 eV per atom on average in the coupling's effect on the formation energy.", "The hull is built from a list of measured and predicted phases of these elements, in the same method. Most of those were relaxed by a learned potential and then loosely by DFT, which in a few left the potential's cell as it was.", "In our tests the cohesive energies of 22 transition metals missed by 0.4 eV per atom on average, and a compound carries its elements' errors in proportion.", "A label such as Br1 counts that element's sites, in the structure's order.", "The formation energy is relative to fcc Au, hcp Ru and solid Br₂.", "Our list of phases has no other structure of this formula, so none was compared.", "Without a U, r²SCAN+rVV10 can turn an insulating oxide or halide with moments into a metal.", "The magnetic orders were compared without spin–orbit coupling, which is strong on Ru, and can change which is lowest.", "r²SCAN+rVV10 can give a metal moments that are too large, or that the real one lacks, and can choose the wrong order."], "caution": "Some of these results are doubtful; see the notes after them.", "structure": {"cell": {"a": 12.577, "b": 13.032, "c": 6.161, "beta": 91.12}, "sites": [["Au", "8f", 0.1175, 0.0021, 0.3124], ["Ru", "4e", 0, 0.4225, 0.25], ["Br", "8f", 0.1099, 0.4323, 0.591], ["Br", "8f", 0.121, 0.2998, 0.0988], ["Br", "8f", 0.1235, 0.1453, 0.5681]], "relaxed_in": "r²SCAN+rVV10", "before_relaxation": {"source": "a calculated one from the Alexandria database", "space_group": "C2/c", "cell": {"a": 13.909, "b": 14.746, "c": 6.289, "beta": 93.47}, "sites": [["Au", "8f", 0.1118, 0.0005, 0.2799], ["Ru", "4e", 0, 0.4298, 0.25], ["Br", "8f", 0.0992, 0.441, 0.596], ["Br", "8f", 0.1106, 0.3196, 0.1174], ["Br", "8f", 0.1189, 0.1285, 0.5322]]}}, "values": {"formation_energy_eV_per_atom": -0.203, "energy_above_hull_meV_per_atom": 53, "cohesive_energy_eV_per_atom": 2.78, "band_gap_eV": 0.0, "states_at_fermi_level_per_eV_per_atom": 0.24, "unenhanced_sommerfeld_coefficient_mJ_per_K2_per_mol_of_atoms": 0.56, "density_g_per_cm3": 6.41, "volume_Å3_per_atom": 28.04, "magnetic_order": "antiferromagnetic", "kind_of_order_is_decided_in_this_method": false, "net_moment_μB_per_formula_unit": 0.0, "formation_energy_with_spin_orbit_eV_per_atom": -0.19, "band_gap_with_spin_orbit_eV": 0.0, "states_at_fermi_level_with_spin_orbit_per_eV_per_atom": 0.25, "dimensions_of_bonding": 1, "is_polar": false, "nearest_neighbours_Å": {"Ru–Br": 2.41, "Au–Br": 2.44}, "neighbours": {"Au": "2 Br at 2.44 Å (176° apart) and 3 Au (1 at 3.04 and 2 at 3.08 Å)", "Ru": "6 Br (2 at 2.41, 2 at 2.50 and 2 at 2.55 Å) [RuBr₆ octahedron, angles 84 to 97°]", "Br1": "2 Ru at 2.50 and 2.55 Å (94° apart)", "Br2": "1 Ru at 2.41 Å", "Br3": "2 Au at 2.44 Å (78° apart)"}, "shortest_distances_of_other_pairs_Å": {"Ru–Ru": 3.68}, "lowest_mixture_of_other_formulas": [{"formula": "AuBr3", "space_group": "P2_1/c", "share_of_atoms": 0.444, "formation_energy_eV_per_atom": -0.172, "structure_is_from": "the Materials Project"}, {"formula": "RuBr3", "space_group": "Pmmn", "share_of_atoms": 0.444, "formation_energy_eV_per_atom": -0.405, "structure_is_from": "the Materials Project"}, {"formula": "Au", "share_of_atoms": 0.111}], "energy_above_that_mixture_meV_per_atom": 53}, "notes_on_the_results": {"notes": ["DFT reaches this structure both by itself and after a learned potential has taken the relaxation's first steps. No distortion of lower symmetry was looked for, except any that an order of spins or orbitals brings, so the crystal may be unstable against one.", "The states at the Fermi level are averaged over about 0.1 eV. Its bands overlap so little that this average may be what gives it most of them, so they and the Sommerfeld coefficient are only rough.", "Through its 6 Br, Ru shares edges with 2 Ru. That count leaves out Au.", "The strongest bonds, judged by their lengths, form chains, and the shortest contact between those is Br–Br at 3.52 Å.", "The magnetic order is undecided, since the lowest states are too close to rank with confidence.", "In its magnetic order, a distortion shifts atoms by up to 0.02 Å, which is averaged out in the structure that is given.", "Any gap is under 0.05 eV, as the valence and conduction bands touch or nearly do.", "With spin–orbit coupling it has no gap, as the valence and conduction bands touch. Without it there is none, as they touch."]}, "run_times": {"relaxation_and_ground_state": ["The learned potential PET-MAD, first guess at the structure, which DFT may not use (18 atoms): 18 s on 4 vCPUs (Intel Xeon).", "Our DFT code, r²SCAN+rVV10 single point, 23 runs: from 7 s (18 atoms, 24 k-points, spin-polarised) to 54 s (36 atoms, 24 k-points, spin-polarised, light settings) on 16 vCPUs, summing to 8.6 min.", "Our DFT code, r²SCAN+rVV10 relaxation, 7 runs (spin-polarised): from 23 s (18 atoms, 24 k-points, 7 steps) to 25 min (36 atoms, 96 k-points, 10 steps) on 16 vCPUs (Intel Xeon), summing to 29 min.", "Our DFT code, r²SCAN+rVV10 single point with band energies, 2 runs (36 atoms, 96 k-points, spin-polarised): 2.1 min (bands at 67 k-points) and 10 min (bands at 157 k-points) on 16 vCPUs.", "Our DFT code, r²SCAN+rVV10 single point with density of states (36 atoms, 24 k-points, 192-point k-mesh for the density of states, spin-polarised): 4.8 min on 16 vCPUs (Intel Xeon).", "Our DFT code, r²SCAN+rVV10+SOC single point with density of states (36 atoms, 24 k-points, 192-point k-mesh for the density of states): 74 min on 16 vCPUs (Intel Xeon).", "Our DFT code, r²SCAN+rVV10+SOC single point with band energies (36 atoms, 24 k-points, bands at 15 k-points): 3.1 min on 16 vCPUs (Intel Xeon).", "Together these used 35 vCPU-hours."]}}